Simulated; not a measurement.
{"material": "amorphous SiO₂/largely crystalline HfO₂ with an oxide layer of Y, at 10.9×10¹⁴ cations/cm²", "family": "thinner and thicker dipole layers between amorphous silica and largely crystalline hafnia", "design": {"dopant": "Y", "codopant": null, "share": 50, "cations": 12}, "added_cations_1e14_per_cm2": {"Y": 10.88}, "method": "Learned potentials made this structure. NEP89 quenched the two films, and PET-MAD relaxed them, and then, with every mass set to 25 u, melted the middle of the stack at 5000 K, held it at 3200 K for 4.5 ps, cooled it to 1400 K in 9 ps and then to 100 K, and relaxed it. r²SCAN at 500 eV (PAW, Γ point, dipole correction) then relaxed it for up to 12 steps, towards 0.12 eV/Å. Atoms tagged 0 stayed where the potentials put them, and those tagged 2 moved as one body. The undoped stacks' and crystalline oxides' values were calculated beforehand in the DFT code, with the same PAW files. A threshold shift is the vacuum step of a blank, which is the same stack with a layer of HfO₂, less this stack's. The blank's layer has as many cations as this one. What HSE06 adds to the blank is taken from a blank with eight. No cell was tested for whether bonds still join the silica to the hafnia.", "check_against_measurements": "At this dose the method failed its check. With La, Al and Y, mean shifts from the blank were 0.37 V off, where predicting no shift gives 0.29, though the three came out in the measured order. From the stack with no layer, which wasn't the check's zero, they were 0.20 V off. The measured values were interpolated or scaled from other doses, and the other elements and quantities are unchecked at this one. Measured with Y alone, in other stacks: −0.14 V for 0.1 nm of its oxide, and −0.22 V for 0.7 nm (Zheng et al., IEEE Transactions on Electron Devices, 2022).", "limits": "There is no silicon channel, gate metal or fixed charge, and the layer was put at the interface by hand. The potentials have no explicit long-range electrostatics. PET-MAD's energies favour large dipoles more than r²SCAN's do, so it probably exaggerates differences between layers. The slab's free faces can set its gap. The melt's height is fixed by an assumed volume for each oxide, which the added thickness mostly repeats.", "note": "This is one small glass. Its step scatters from glass to glass by 0.6 to 1.2 V, depending on the layer, so only the mean of many is a prediction. A state's shares are as the DFT code divides it among the atoms, and another division would give other shares.", "zero_of_the_shifts": "The blank only adds HfO₂ to HfO₂, which should shift nothing, yet its vacuum step lies 0.41 ± 0.05 V from that of the stack with no layer, for an unknown cause. So the zero of these shifts is unsure by about that much, and those from the blank were mostly more negative than the measured ones.", "threshold_shift_of_all_cells_V": {"mean": -0.667, "standard_error": 0.079, "cells": 128, "mean_from_the_stack_with_no_layer": -0.257}, "r2SCAN": {"vacuum_step_hafnia_less_silica_eV": -1.392, "slab_gap_eV": 4.224, "highest_filled_state_shares": {"Si": 0.01, "O": 0.95, "Hf": 0.01, "Y": 0.04}, "lowest_empty_state_shares": {"Si": 0.0, "O": 0.4, "Hf": 0.6, "Y": 0.0}, "threshold_shift_V": -0.723, "largest_force_left_eV_per_angstrom": 0.068, "dopants": {"Y": {"effective_coordination_number": 4.93, "oxygen_bond_angstrom": 2.25, "share_of_its_oxygens_on_Si": 0.49, "share_of_its_oxygens_on_Hf": 0.38}}, "Si_O_Si_bridges": 40, "oxygens_on_one_Si": 16, "O_O_bonds": 0}, "structure_from_the_learned_potentials": {"cell_angstrom": [10.5, 10.5, 31.0], "elements": "Si O Si O Si O Si Si O O O Si O Si O O O Si O O O O Si O Si O O O O Si O O O O O O Si Si Si Si Si O O O O O Si O O O O O O O O O Si O O O Si Si O O O Si O Si O O Si Si O O Hf Hf O O Hf O Hf O O O O Hf Hf O Hf O Hf O O Hf O O O O O Hf O Hf O O O O Hf O O O O Hf O O Hf O O Hf Hf O O Hf O Hf Hf O Hf O O O Hf O O O Hf O O O O O O Hf Hf O O Y O O Y Y O O O O Y Y Y O O O Y O O O O Y Y O Y O Y O Y O", "tags": "010100001111110111111101100110010010111010000111100000100001010011010010121221122121122112221112211121211111221211112211122212121221221222121222111111111111111111111111111111", "positions_angstrom": [[3.743, 9.258, 7.575], [5.037, 1.1, 11.178], [0.996, 9.025, 6.733], [2.672, 1.935, 10.5], [5.669, 6.847, 7.741], [3.729, 0.395, 7.788], [1.188, 6.043, 6.414], [9.689, 3.949, 6.183], [9.227, 0.914, 13.738], [0.872, 3.653, 15.099], [9.922, 6.662, 12.257], [8.69, 1.531, 9.61], [1.652, 7.43, 10.595], [0.034, 5.22, 11.896], [6.398, 7.084, 9.166], [1.013, 6.42, 15.116], [5.708, 0.174, 13.704], [1.655, 4.925, 14.446], [0.283, 4.838, 10.323], [8.921, 0.618, 10.924], [9.429, 4.143, 12.403], [1.399, 5.104, 12.793], [3.985, 4.706, 6.535], [4.65, 9.015, 12.081], [2.075, 0.777, 11.429], [5.349, 4.508, 5.61], [6.988, 3.467, 7.443], [8.515, 3.016, 10.242], [0.694, 1.097, 12.259], [10.188, 5.199, 8.848], [9.614, 4.097, 7.81], [9.847, 9.228, 12.354], [8.946, 6.193, 9.133], [3.477, 3.138, 6.774], [2.421, 7.941, 16.651], [4.702, 2.614, 8.856], [4.702, 0.089, 12.424], [8.89, 7.904, 12.357], [4.272, 2.398, 10.444], [4.295, 1.884, 7.471], [8.05, 3.85, 11.573], [2.595, 9.152, 6.426], [4.532, 5.652, 7.786], [8.241, 4.316, 5.477], [0.747, 9.041, 8.344], [4.422, 3.703, 11.329], [1.845, 7.962, 15.142], [8.0, 7.842, 10.987], [0.964, 9.336, 15.011], [8.18, 1.117, 6.439], [0.695, 7.567, 6.067], [9.844, 1.242, 8.448], [0.072, 10.287, 6.245], [0.232, 5.026, 5.596], [1.728, 9.992, 10.58], [2.716, 5.594, 6.01], [6.854, 4.629, 6.292], [5.634, 1.477, 6.659], [7.288, 1.22, 8.85], [7.073, 3.168, 12.66], [9.772, 1.103, 6.797], [9.694, 0.325, 12.309], [5.046, 8.304, 7.238], [3.22, 8.6, 8.968], [7.385, 5.24, 10.989], [7.665, 6.565, 10.056], [6.85, 6.189, 6.802], [1.726, 8.676, 9.617], [0.929, 5.877, 8.025], [10.278, 2.436, 5.999], [7.0, 7.07, 17.169], [7.044, 1.832, 7.354], [5.599, 4.51, 17.948], [3.006, 3.07, 23.51], [5.304, 1.277, 20.04], [1.757, 6.562, 25.096], [5.86, 4.817, 25.52], [9.313, 6.593, 19.842], [2.67, 10.079, 21.468], [0.61, 4.813, 25.523], [1.757, 3.064, 25.096], [4.125, 1.333, 21.853], [8.255, 3.064, 23.511], [6.9, 4.963, 21.155], [6.825, 1.282, 21.604], [9.669, 8.312, 23.992], [7.007, 3.065, 25.097], [1.625, 8.306, 21.594], [2.708, 3.078, 21.42], [0.612, 8.313, 25.517], [4.419, 8.316, 23.992], [5.534, 10.066, 23.707], [10.385, 8.56, 18.08], [5.286, 4.64, 19.954], [9.217, 3.102, 19.819], [0.612, 1.315, 25.519], [8.254, 6.568, 23.51], [9.365, 1.374, 21.807], [1.401, 10.098, 19.749], [5.296, 8.406, 19.887], [3.053, 4.818, 25.468], [8.096, 6.599, 21.425], [0.283, 6.561, 23.707], [10.481, 1.275, 18.021], [1.344, 6.584, 19.76], [4.161, 8.253, 21.753], [7.889, 10.044, 21.374], [9.403, 8.35, 21.819], [0.285, 3.065, 23.706], [3.003, 10.064, 23.509], [9.251, 10.152, 19.879], [9.67, 4.813, 23.993], [1.609, 4.83, 21.576], [4.146, 4.802, 21.842], [0.133, 1.349, 20.084], [3.987, 10.125, 19.987], [8.304, 1.318, 25.468], [1.756, 10.063, 25.094], [0.178, 8.319, 20.079], [1.577, 1.342, 21.597], [6.568, 10.092, 19.691], [9.67, 1.315, 23.993], [5.861, 1.315, 25.522], [7.005, 6.566, 25.095], [7.955, 3.005, 21.382], [3.054, 8.315, 25.467], [2.785, 6.555, 21.359], [3.054, 1.316, 25.462], [4.671, 1.188, 18.062], [8.301, 4.816, 25.465], [4.419, 4.816, 23.993], [10.232, 4.732, 18.005], [8.305, 8.315, 25.468], [8.254, 10.066, 23.511], [0.128, 4.868, 20.109], [5.533, 3.065, 23.708], [3.004, 6.565, 23.51], [5.862, 8.318, 25.519], [2.864, 4.452, 17.385], [0.281, 10.064, 23.707], [9.39, 4.808, 21.832], [4.422, 1.315, 23.991], [7.008, 10.065, 25.098], [5.533, 6.567, 23.705], [4.061, 3.046, 19.928], [4.356, 2.95, 16.79], [8.028, 8.311, 16.859], [2.975, 7.9, 14.004], [3.321, 7.248, 12.006], [1.222, 0.926, 14.594], [7.971, 5.745, 16.982], [5.623, 3.054, 15.049], [2.429, 1.417, 16.315], [4.367, 8.532, 18.126], [7.202, 1.727, 14.463], [9.956, 6.735, 17.055], [5.073, 4.301, 13.28], [5.751, 7.059, 16.091], [6.873, 8.187, 21.355], [4.16, 6.395, 19.782], [7.884, 3.619, 17.872], [1.297, 3.089, 19.731], [6.654, 2.901, 19.69], [5.146, 6.4, 12.886], [6.487, 7.095, 18.733], [8.86, 10.25, 17.702], [2.996, 10.14, 17.896], [3.068, 0.549, 12.765], [5.828, 8.071, 14.005], [7.926, 1.765, 16.645], [1.136, 3.175, 17.326], [7.899, 7.919, 13.612], [3.945, 6.455, 17.408], [3.251, 4.788, 14.553]]}, "structure_after_r2SCAN": {"cell_angstrom": [10.5, 10.5, 31.0], "elements": "Si O Si O Si O Si Si O O O Si O Si O O O Si O O O O Si O Si O O O O Si O O O O O O Si Si Si Si Si O O O O O Si O O O O O O O O O Si O O O Si Si O O O Si O Si O O Si Si O O Hf Hf O O Hf O Hf O O O O Hf Hf O Hf O Hf O O Hf O O O O O Hf O Hf O O O O Hf O O O O Hf O O Hf O O Hf Hf O O Hf O Hf Hf O Hf O O O Hf O O O Hf O O O O O O Hf Hf O O Y O O Y Y O O O O Y Y Y O O O Y O O O O Y Y O Y O Y O Y O", "tags": "010100001111110111111101100110010010111010000111100000100001010011010010121221122121122112221112211121211111221211112211122212121221221222121222111111111111111111111111111111", "positions_angstrom": [[3.743, 9.258, 7.575], [5.011, 1.203, 11.153], [0.996, 9.025, 6.733], [2.65, 2.078, 10.467], [5.669, 6.847, 7.741], [3.729, 0.395, 7.788], [1.188, 6.043, 6.414], [9.689, 3.949, 6.183], [9.256, 0.839, 13.66], [1.066, 3.686, 14.69], [9.938, 6.676, 12.233], [8.69, 1.546, 9.583], [1.588, 7.499, 10.584], [0.12, 5.282, 11.824], [6.398, 7.084, 9.166], [1.152, 6.462, 14.857], [5.608, 0.101, 13.585], [1.85, 5.012, 14.194], [0.341, 4.847, 10.276], [8.809, 0.638, 10.907], [9.543, 4.176, 12.351], [1.574, 5.24, 12.563], [3.985, 4.706, 6.535], [4.6, 9.073, 11.81], [2.043, 0.873, 11.32], [5.349, 4.508, 5.61], [6.988, 3.467, 7.443], [8.637, 3.058, 10.159], [0.64, 1.189, 12.097], [10.188, 5.199, 8.848], [9.614, 4.097, 7.81], [9.957, 9.244, 12.144], [8.946, 6.193, 9.133], [3.477, 3.138, 6.774], [2.485, 8.07, 16.343], [4.702, 2.614, 8.856], [4.619, 0.099, 12.288], [8.958, 7.96, 12.272], [4.257, 2.493, 10.426], [4.295, 1.884, 7.471], [8.183, 3.866, 11.498], [2.595, 9.152, 6.426], [4.532, 5.652, 7.786], [8.241, 4.316, 5.477], [0.747, 9.041, 8.344], [4.447, 3.827, 11.254], [1.936, 8.023, 14.833], [8.018, 7.864, 10.942], [1.031, 9.349, 14.632], [8.18, 1.117, 6.439], [0.695, 7.567, 6.067], [9.844, 1.242, 8.448], [0.072, 10.287, 6.245], [0.232, 5.026, 5.596], [1.742, 10.108, 10.443], [2.716, 5.594, 6.01], [6.854, 4.629, 6.292], [5.634, 1.477, 6.659], [7.288, 1.22, 8.85], [7.186, 3.128, 12.509], [9.772, 1.103, 6.797], [9.702, 0.323, 12.201], [5.046, 8.304, 7.238], [3.22, 8.6, 8.968], [7.437, 5.244, 10.987], [7.672, 6.576, 10.047], [6.85, 6.189, 6.802], [1.718, 8.725, 9.604], [0.929, 5.877, 8.025], [10.278, 2.436, 5.999], [7.012, 6.99, 16.753], [7.044, 1.832, 7.354], [5.615, 4.589, 17.41], [3.045, 3.106, 22.895], [5.39, 1.299, 19.462], [1.796, 6.597, 24.482], [5.9, 4.852, 24.906], [9.369, 6.633, 19.214], [2.734, 10.11, 20.86], [0.65, 4.848, 24.908], [1.797, 3.1, 24.482], [4.174, 1.374, 21.238], [8.295, 3.099, 22.896], [6.948, 4.988, 20.622], [6.884, 1.312, 21.018], [9.708, 8.348, 23.378], [7.047, 3.1, 24.482], [1.677, 8.352, 20.998], [2.763, 3.102, 20.802], [0.652, 8.348, 24.902], [4.459, 8.352, 23.377], [5.574, 10.101, 23.092], [10.4, 8.616, 17.513], [5.338, 4.704, 19.404], [9.258, 3.118, 19.241], [0.652, 1.35, 24.905], [8.294, 6.603, 22.895], [9.416, 1.404, 21.214], [1.485, 10.133, 19.141], [5.387, 8.415, 19.33], [3.093, 4.853, 24.854], [8.127, 6.643, 20.792], [0.322, 6.596, 23.092], [10.492, 1.298, 17.434], [1.385, 6.623, 19.171], [4.207, 8.284, 21.167], [7.956, 10.08, 20.794], [9.454, 8.365, 21.211], [0.324, 3.1, 23.091], [3.043, 10.099, 22.894], [9.342, 10.174, 19.33], [9.709, 4.848, 23.379], [1.665, 4.862, 20.983], [4.189, 4.825, 21.23], [0.183, 1.358, 19.501], [4.085, 10.127, 19.406], [8.344, 1.353, 24.853], [1.795, 10.098, 24.479], [0.234, 8.368, 19.484], [1.63, 1.361, 21.004], [6.68, 10.116, 19.098], [9.709, 1.35, 23.378], [5.901, 1.35, 24.907], [7.045, 6.601, 24.481], [8.002, 3.044, 20.797], [3.094, 8.35, 24.852], [2.813, 6.598, 20.758], [3.093, 1.352, 24.847], [4.839, 1.17, 17.504], [8.341, 4.851, 24.85], [4.459, 4.851, 23.378], [10.243, 4.745, 17.467], [8.344, 8.351, 24.854], [8.293, 10.102, 22.896], [0.173, 4.913, 19.542], [5.573, 3.1, 23.093], [3.044, 6.6, 22.895], [5.902, 8.353, 24.904], [2.844, 4.506, 16.992], [0.32, 10.099, 23.092], [9.437, 4.862, 21.224], [4.461, 1.35, 23.376], [7.047, 10.1, 24.483], [5.573, 6.602, 23.09], [4.112, 3.073, 19.292], [4.356, 2.982, 16.428], [7.973, 8.282, 16.493], [3.129, 7.898, 13.769], [3.415, 7.197, 11.755], [1.168, 0.964, 14.404], [7.996, 5.709, 16.445], [5.705, 3.086, 14.776], [2.522, 1.463, 15.971], [4.65, 8.564, 17.508], [7.153, 1.637, 14.212], [9.932, 6.76, 16.597], [5.319, 4.45, 13.094], [5.785, 6.954, 15.664], [6.925, 8.244, 20.817], [4.182, 6.457, 19.2], [7.914, 3.628, 17.341], [1.33, 3.11, 19.186], [6.685, 2.963, 19.137], [5.315, 6.512, 12.56], [6.613, 6.962, 18.364], [8.818, 10.246, 17.188], [3.164, 10.122, 17.34], [3.012, 0.58, 12.652], [5.862, 8.156, 13.754], [7.922, 1.718, 16.268], [1.164, 3.204, 16.887], [7.999, 8.085, 13.538], [3.938, 6.432, 16.865], [3.449, 4.981, 14.344]]}, "run_times": ["melt and quench of 2 cells with the learned potential PET-MAD, 64 runs (174 atoms): 2,222 to 5,512 s each on 4 vCPUs (AMD EPYC, Intel Xeon).", "r²SCAN relaxation, 128 runs (174 atoms): 111 to 937 s each on 16 vCPUs (AMD EPYC, Intel Xeon).", "HSE06 single point, 4 runs (174 atoms): 446 to 554 s each on 16 vCPUs (AMD EPYC)."]}